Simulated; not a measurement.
{"formula": "RbUO2(NO3)3", "space_group": "R-3c", "property": "vacancy", "of": {"defect": "N vacancy", "charge": 0}, "method": {"name": "r²SCAN supercell, relaxed in a fixed cell", "program": "dft", "known_error": "In 25 pure metals the vacancy's energy was 0.3 eV from the measured one on average and up to 1.1 eV off, and five vacancies other than O's in compounds with a gap were 0.2 to 1.1 eV too low; no alloy or metallic compound was checked, and of magnetic compounds only two oxides, whose O vacancies were 0.3 and 0.9 eV too high."}, "notes": ["It is in a supercell of 128 atoms that repeats every 12.6 Å.", "In the compound the chemical potential of N is at most its element's, and wherever it is lower, the vacancy costs less by as much.", "Only the neutral defect was calculated, though in a crystal with a gap a charged one may cost less.", "The values leave out spin–orbit coupling.", "The remaining notes are on the crystal's structure and ground state.", "Where empty 5f levels set the gap, that in r²SCAN can be far narrower than a hybrid functional's, and we haven't tested it against measurement.", "With spin–orbit coupling a gap in r²SCAN is usually too narrow, so it needn't be nearer the real one than the gap without."], "structure": {"cell": {"a": 9.425, "c": 18.851}, "sites": [["Rb", "6b", 0, 0, 0], ["U", "6a", 0, 0, 0.25], ["N", "18e", 0.3096, 0, 0.25], ["O", "12c", 0, 0, 0.1563], ["O", "18e", 0.4381, 0, 0.25], ["O", "36f", 0.0302, 0.4951, 0.911]], "relaxed_in": "r²SCAN", "starting_structure": "a measured one from the Crystallography Open Database"}, "values": {"formation_energy_with_its_atom_put_in_its_element_eV": 2.43, "the_same_with_no_atom_moved_eV": 7.23, "element_as": "N₂ molecules", "change_of_net_moment_muB": 1.0}, "ground_state": {"method": "r²SCAN", "program": "dft", "energy_above_hull_meV_per_atom": 0, "magnetic_order": "none"}, "notes_on_the_results": {"notes": ["Relaxing moves the nearest atoms: 3 O by between 1.14 Å inwards and 0.04 Å outwards. The distances that shorten by 0.4 Å or more, to under 3.6 Å, are 2 O–O from 2.18 to 1.35 Å, 1 O–U from 4.13 to 2.95 Å and 2 O–O from 4.49 to 3.46 Å.", "The crystal's gap in r²SCAN is 3.05 eV, and the vacancy leaves 1.0 electrons in it, about 1.3 eV above the valence band. Its empty levels lie down to about 0.1 eV under the conduction band.", "A learned potential (PET-OMat) gave DFT its first guess, and found no other low minimum by pushing the atoms around this vacancy. From the undistorted crystal, DFT reached the same energy. Four further starting structures for DFT had a new bond between two of the vacancy's anions, or one anion moved into the empty site. Those gave no clearly lower form. Also relaxed: the same site from a starting structure with an anion in the empty site, 0.39 eV higher (its largest move is O's 1.40 Å, its shortest new contact is O–O at 1.26 Å and its highest filled level lies about 1.1 eV above the valence band)."]}, "run_times": {"this_property": ["The learned potential PET-OMat, relaxations of a supercell with a vacancy (127 atoms, 1 defect position): 7.2 min on 16 vCPUs (AMD EPYC).", "r²SCAN relaxation in a fixed cell, 13 runs (4 k-points): from 41 s (127 atoms, 7 steps) to 5.2 min (127 atoms, spin-polarised, 19 steps) on 16 vCPUs, summing to 22 min.", "r²SCAN single point, 15 runs: from 8 s (32 atoms, 108 k-points) to 3.7 min (127 atoms, 3×3×3 k-mesh, spin-polarised) on 16 vCPUs (AMD EPYC), summing to 16 min.", "r²SCAN single point (32 atoms, 16 k-points): 12 s on 4 vCPUs (AMD EPYC).", "Together these used 12 vCPU-hours.", "Its runs, timed or not, include those on the perfect crystal, but not any shared ones behind its element's energy."]}}